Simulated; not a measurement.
{"material": "amorphous SiO₂/largely crystalline HfO₂ with an oxide layer of 75% Sn and 25% Sc", "family": "dipole layers between amorphous silica and largely crystalline hafnia", "design": {"dopant": "Sc", "codopant": "Sn", "share": 75}, "added_cations_1e14_per_cm2": {"Sc": 1.81, "Sn": 5.44}, "method": "Learned potentials made this structure. NEP89 quenched the two films, and PET-MAD relaxed them, and then, with every mass set to 25 u, melted the middle of the stack at 5000 K, held it at 3200 K for 4.5 ps, cooled it to 1400 K in 9 ps and then to 100 K, and relaxed it. r²SCAN at 500 eV (PAW, Γ point, dipole correction) then relaxed it for up to 12 steps, towards 0.12 eV/Å. Atoms tagged 0 stayed where the potentials put them, and those tagged 2 moved as one body. The undoped stacks' and crystalline oxides' values were calculated beforehand in the DFT code, with the same PAW files. A threshold shift is the vacuum step of a blank, which is the same stack with a layer of HfO₂, less this stack's.", "check_against_measurements": "This method missed its check: for six elements, differences between mean shifts were 0.32 V off, where 0.25 was allowed and predicting no change gives 0.44. That supports a large change's direction, and not its size. The other quantities are unchecked. Measured with Sc alone, in other stacks: −0.05 V for a whole film of its oxide, with fixed charge taken out (Adachi et al., ECS Transactions 11(4), 157, 2007). No measured shift was compared for Sn.", "limits": "There is no silicon channel, gate metal or fixed charge, and the layer was put at the interface by hand. The potentials have no explicit long-range electrostatics. PET-MAD's energies favour large dipoles more than r²SCAN's do, so it probably exaggerates differences between layers. The slab's free faces can set its gap. The melt's height is fixed by an assumed volume for each oxide, which the added thickness mostly repeats.", "note": "This is one small glass. Its step scatters from glass to glass by 0.6 to 1.2 V, depending on the layer, so only the mean of many is a prediction. A state's shares are as the DFT code divides it among the atoms, and another division would give other shares.", "zero_of_the_shifts": "The blank only adds HfO₂ to HfO₂, which should shift nothing, yet its vacuum step lies 0.26 ± 0.05 V from that of the stack with no layer, for an unknown cause. So the zero of these shifts is unsure by about that much, and those from the blank were mostly more negative than the measured ones. This layer's mean shift is negative from the blank and positive from the stack with no layer, so the calculation doesn't show which way it moves a threshold.", "threshold_shift_of_all_cells_V": {"mean": -0.063, "standard_error": 0.071, "cells": 120, "mean_from_the_stack_with_no_layer": 0.221}, "r2SCAN": {"vacuum_step_hafnia_less_silica_eV": -1.47, "slab_gap_eV": 3.262, "highest_filled_state_shares": {"Si": 0.0, "O": 0.96, "Hf": 0.04, "Sc": 0.0, "Sn": 0.0}, "lowest_empty_state_shares": {"Si": 0.03, "O": 0.58, "Hf": 0.05, "Sc": 0.03, "Sn": 0.32}, "threshold_shift_V": -0.396, "largest_force_left_eV_per_angstrom": 0.675, "dopants": {"Sc": {"effective_coordination_number": 4.54, "oxygen_bond_angstrom": 2.029, "share_of_its_oxygens_on_Si": 0.44, "share_of_its_oxygens_on_Hf": 0.33}, "Sn": {"effective_coordination_number": 5.0, "oxygen_bond_angstrom": 2.025, "share_of_its_oxygens_on_Si": 0.24, "share_of_its_oxygens_on_Hf": 0.64}}, "Si_O_Si_bridges": 43, "oxygens_on_one_Si": 10, "O_O_bonds": 0}, "structure_from_the_learned_potentials": {"cell_angstrom": [10.5, 10.5, 29.0], "elements": "Si O O O O Si O Si O O O O O O O O Si O O O O Si Si O Si Si Si Si O O O O O O O O O Si O O O Si Si O O O Si O Si Si Si Si O O Si O O O O O O O Si Si O O Si Si O Si O O O O O O O Hf O O O O O O Hf Hf Hf Hf Hf Hf Hf O O Hf Hf Hf Hf Hf Hf Hf Hf Hf Hf O O O O O Hf O O O Hf O O Hf O O O O O O O O O O O O O Hf O O Hf O O O O O Hf O O O O O O Sc Sn O Sc Sn O O Sn O O O O O Sn O O O O O Sn Sn O", "tags": "00000110011001011111111110001000100000011011111001110100100101001111111022111212111212111222212111111221221221112122111222122212221122221112211211111111111111111111111", "positions_angstrom": [[9.438, 1.567, 7.277], [3.667, 6.087, 7.436], [10.252, 8.343, 5.656], [7.912, 2.169, 7.43], [0.241, 3.894, 8.558], [0.553, 9.074, 11.587], [7.915, 3.528, 18.044], [0.986, 3.529, 7.184], [6.335, 0.138, 7.191], [6.285, 6.154, 11.752], [2.526, 1.569, 12.952], [3.45, 8.221, 8.959], [4.907, 9.695, 5.299], [1.339, 2.216, 10.616], [9.073, 8.654, 8.156], [3.865, 2.732, 10.867], [1.159, 5.348, 12.217], [9.744, 2.569, 13.053], [0.894, 5.557, 10.613], [9.508, 8.799, 15.955], [2.227, 9.033, 11.581], [6.115, 7.266, 10.651], [9.957, 2.412, 14.676], [9.117, 3.493, 15.505], [10.196, 4.959, 9.655], [6.342, 1.71, 7.546], [2.511, 9.424, 8.369], [1.383, 8.343, 5.86], [10.408, 8.702, 13.041], [2.467, 2.821, 7.307], [5.47, 8.047, 7.24], [5.261, 2.635, 6.73], [4.185, 9.801, 13.186], [9.355, 0.16, 6.496], [1.267, 4.969, 6.51], [10.402, 2.577, 6.421], [9.43, 6.233, 8.896], [3.481, 10.419, 5.711], [10.253, 1.352, 8.671], [1.795, 10.418, 9.361], [5.461, 6.55, 9.344], [2.72, 5.62, 6.19], [2.289, 1.42, 14.556], [9.246, 4.064, 10.685], [5.766, 1.805, 9.09], [5.025, 8.354, 11.214], [2.477, 2.619, 11.698], [7.583, 8.795, 5.911], [6.082, 9.27, 6.376], [5.026, 1.64, 10.518], [3.862, 9.442, 11.647], [9.078, 7.727, 9.476], [2.229, 6.995, 5.426], [0.022, 0.069, 11.155], [9.071, 9.065, 6.567], [2.196, 9.582, 5.141], [1.057, 2.418, 14.991], [1.453, 8.596, 7.466], [3.56, 4.339, 5.523], [7.615, 7.848, 10.22], [3.37, 10.364, 7.351], [10.31, 8.123, 10.474], [4.518, 7.212, 8.248], [3.714, 2.834, 6.21], [7.119, 1.622, 14.014], [7.918, 6.537, 14.124], [6.509, 2.67, 13.001], [9.178, 3.918, 12.31], [3.612, 1.83, 15.408], [0.667, 0.92, 9.931], [6.192, 1.905, 11.623], [3.457, 1.497, 5.28], [0.4, 9.781, 21.833], [3.904, 2.007, 22.041], [4.751, 7.139, 14.31], [5.592, 0.498, 19.139], [2.054, 0.701, 20.069], [7.402, 0.535, 23.421], [3.82, 3.088, 17.955], [7.398, 9.781, 21.834], [8.974, 6.378, 16.637], [5.253, 3.554, 13.583], [2.27, 5.811, 19.907], [5.65, 6.942, 23.852], [7.314, 4.634, 19.736], [3.902, 0.533, 23.42], [9.244, 2.144, 18.549], [7.405, 9.962, 19.555], [2.325, 7.242, 18.341], [2.151, 8.372, 22.317], [9.151, 3.125, 22.337], [9.149, 4.499, 23.806], [2.152, 1.685, 23.857], [7.887, 4.82, 16.448], [5.651, 8.372, 22.317], [0.401, 10.006, 19.763], [2.085, 2.134, 18.603], [4.623, 3.642, 15.535], [5.628, 7.226, 18.696], [4.002, 4.611, 19.684], [3.815, 9.913, 19.712], [7.4, 5.791, 23.431], [3.9, 5.792, 23.431], [6.84, 5.738, 18.049], [9.15, 6.94, 23.852], [5.649, 9.746, 23.784], [1.834, 10.423, 15.037], [2.149, 4.499, 23.806], [5.652, 3.124, 22.338], [4.011, 5.992, 18.108], [9.019, 5.874, 19.74], [4.024, 8.506, 18.311], [0.4, 5.791, 23.43], [2.182, 7.591, 16.272], [3.899, 4.532, 21.852], [0.402, 0.535, 23.42], [0.513, 6.323, 18.318], [9.129, 3.35, 20.234], [3.089, 4.78, 15.305], [0.4, 4.533, 21.85], [5.65, 4.5, 23.805], [7.401, 4.533, 21.851], [9.258, 8.632, 20.065], [0.401, 2.01, 22.041], [9.154, 9.744, 23.785], [2.15, 6.941, 23.85], [0.42, 0.903, 17.917], [3.901, 7.255, 22.035], [0.4, 7.254, 22.033], [9.151, 8.37, 22.317], [0.435, 3.383, 18.336], [9.134, 0.66, 19.933], [2.153, 3.124, 22.337], [9.152, 1.684, 23.859], [7.4, 7.254, 22.034], [7.403, 2.009, 22.042], [2.267, 3.346, 20.192], [10.163, 5.1, 12.866], [0.4, 4.883, 19.748], [5.654, 1.684, 23.859], [2.152, 9.746, 23.785], [2.113, 8.602, 20.094], [5.686, 8.728, 20.221], [3.896, 9.78, 21.832], [2.105, 4.043, 12.349], [5.352, 9.057, 14.485], [2.864, 6.619, 14.751], [5.639, 10.202, 16.158], [6.241, 5.689, 13.583], [8.907, 8.178, 14.206], [1.868, 6.538, 13.042], [7.595, 3.934, 12.768], [7.452, 0.62, 15.683], [6.14, 2.348, 16.383], [7.407, 8.374, 18.293], [8.003, 0.618, 17.676], [5.595, 5.958, 20.206], [3.175, 0.462, 17.93], [9.264, 7.381, 18.308], [7.357, 9.444, 14.344], [4.256, 0.211, 10.682], [9.505, 0.921, 15.296], [5.668, 3.406, 20.174], [0.51, 8.857, 18.044], [0.435, 10.049, 16.349], [4.895, 1.188, 17.345], [6.117, 4.989, 15.563]]}, "structure_after_r2SCAN": {"cell_angstrom": [10.5, 10.5, 29.0], "elements": "Si O O O O Si O Si O O O O O O O O Si O O O O Si Si O Si Si Si Si O O O O O O O O O Si O O O Si Si O O O Si O Si Si Si Si O O Si O O O O O O O Si Si O O Si Si O Si O O O O O O O Hf O O O O O O Hf Hf Hf Hf Hf Hf Hf O O Hf Hf Hf Hf Hf Hf Hf Hf Hf Hf O O O O O Hf O O O Hf O O Hf O O O O O O O O O O O O O Hf O O Hf O O O O O Hf O O O O O O Sc Sn O Sc Sn O O Sn O O O O O Sn O O O O O Sn Sn O", "tags": "00000110011001011111111110001000100000011011111001110100100101001111111022111212111212111222212111111221221221112122111222122212221122221112211211111111111111111111111", "positions_angstrom": [[9.438, 1.567, 7.277], [3.667, 6.087, 7.436], [10.252, 8.343, 5.656], [7.912, 2.169, 7.43], [0.241, 3.894, 8.558], [0.627, 9.043, 11.59], [8.315, 3.661, 17.61], [0.986, 3.529, 7.184], [6.335, 0.138, 7.191], [6.504, 6.113, 11.684], [2.744, 1.563, 12.741], [3.45, 8.221, 8.959], [4.907, 9.695, 5.299], [1.398, 2.22, 10.525], [9.073, 8.654, 8.156], [3.973, 2.735, 10.715], [1.315, 5.382, 12.058], [10.109, 2.626, 12.904], [1.004, 5.602, 10.474], [9.488, 9.245, 15.64], [2.298, 9.018, 11.524], [6.189, 7.25, 10.634], [10.401, 2.566, 14.511], [9.631, 3.743, 15.257], [10.249, 4.998, 9.608], [6.342, 1.71, 7.546], [2.511, 9.424, 8.369], [1.383, 8.343, 5.86], [10.602, 8.56, 13.064], [2.467, 2.821, 7.307], [5.47, 8.047, 7.24], [5.261, 2.635, 6.73], [4.244, 9.827, 13.127], [9.355, 0.16, 6.496], [1.267, 4.969, 6.51], [10.402, 2.577, 6.421], [9.43, 6.233, 8.896], [3.481, 10.419, 5.711], [10.253, 1.352, 8.671], [1.789, 10.403, 9.356], [5.447, 6.56, 9.364], [2.72, 5.62, 6.19], [2.624, 1.405, 14.344], [9.332, 4.106, 10.64], [5.849, 1.797, 9.083], [5.124, 8.321, 11.299], [2.587, 2.64, 11.537], [7.583, 8.795, 5.911], [6.082, 9.27, 6.376], [5.103, 1.593, 10.483], [3.912, 9.437, 11.597], [9.103, 7.734, 9.469], [2.229, 6.995, 5.426], [0.094, 0.058, 11.196], [9.071, 9.065, 6.567], [2.196, 9.582, 5.141], [1.492, 2.496, 14.828], [1.453, 8.596, 7.466], [3.56, 4.339, 5.523], [7.637, 7.887, 10.177], [3.37, 10.364, 7.351], [10.324, 8.13, 10.479], [4.518, 7.212, 8.248], [3.714, 2.834, 6.21], [7.446, 1.383, 13.85], [8.125, 6.125, 14.104], [6.725, 2.486, 12.969], [9.371, 3.925, 12.243], [3.963, 1.737, 15.19], [0.676, 0.91, 9.929], [6.257, 1.766, 11.606], [3.457, 1.497, 5.28], [0.81, 9.797, 21.457], [4.314, 2.023, 21.665], [5.035, 7.02, 14.072], [5.954, 0.444, 18.723], [2.454, 0.721, 19.728], [7.813, 0.551, 23.046], [4.056, 3.284, 17.649], [7.809, 9.796, 21.459], [9.544, 6.735, 16.061], [5.532, 3.419, 13.574], [2.69, 5.827, 19.505], [6.061, 6.957, 23.477], [7.748, 4.667, 19.351], [4.312, 0.549, 23.044], [9.582, 2.206, 18.13], [7.798, 10.051, 19.201], [2.728, 7.25, 17.978], [2.561, 8.388, 21.942], [9.562, 3.141, 21.961], [9.56, 4.515, 23.43], [2.563, 1.701, 23.481], [8.283, 5.055, 15.999], [6.062, 8.387, 21.941], [0.774, 10.054, 19.406], [2.465, 2.17, 18.261], [4.88, 3.617, 15.616], [6.054, 7.298, 18.316], [4.405, 4.626, 19.301], [4.19, 9.937, 19.357], [7.811, 5.807, 23.056], [4.311, 5.808, 23.055], [7.562, 6.022, 17.689], [9.561, 6.956, 23.476], [6.06, 9.762, 23.408], [2.091, 10.421, 14.773], [2.559, 4.515, 23.43], [6.062, 3.139, 21.962], [4.466, 6.031, 17.721], [9.462, 5.9, 19.469], [4.419, 8.546, 17.923], [0.811, 5.807, 23.054], [2.489, 7.575, 15.961], [4.309, 4.547, 21.476], [0.812, 0.551, 23.044], [0.872, 6.344, 17.982], [9.49, 3.359, 19.843], [3.367, 4.703, 15.01], [0.81, 4.549, 21.475], [6.061, 4.516, 23.43], [7.812, 4.549, 21.475], [9.665, 8.658, 19.74], [0.812, 2.026, 21.666], [9.564, 9.76, 23.409], [2.56, 6.957, 23.475], [0.802, 0.936, 17.616], [4.312, 7.271, 21.66], [0.81, 7.27, 21.658], [9.562, 8.386, 21.942], [0.817, 3.405, 17.976], [9.536, 0.71, 19.564], [2.563, 3.14, 21.961], [9.562, 1.699, 23.483], [7.811, 7.27, 21.658], [7.813, 2.025, 21.667], [2.63, 3.379, 19.849], [10.324, 5.175, 12.746], [0.825, 4.882, 19.387], [6.064, 1.7, 23.484], [2.562, 9.762, 23.41], [2.484, 8.621, 19.682], [6.07, 8.712, 19.854], [4.307, 9.796, 21.456], [2.231, 4.062, 12.188], [5.72, 8.887, 13.958], [3.157, 6.536, 14.494], [6.142, 9.9, 15.736], [6.357, 5.417, 13.437], [9.178, 7.792, 14.229], [2.085, 6.552, 12.843], [7.805, 3.761, 12.703], [8.018, 0.214, 15.341], [6.367, 2.302, 16.186], [7.835, 8.499, 17.938], [8.333, 0.656, 17.36], [6.05, 5.952, 19.745], [3.549, 0.489, 17.591], [9.618, 7.398, 18.04], [7.712, 9.088, 13.832], [4.323, 0.164, 10.591], [9.905, 1.144, 15.174], [6.09, 3.433, 19.789], [0.758, 8.879, 17.64], [0.678, 10.14, 16.05], [5.292, 0.845, 16.812], [6.379, 4.925, 15.512]]}, "run_times": ["melt and quench of 2 cells with the learned potential PET-MAD, 64 runs (167 atoms): 2,119 to 5,516 s each on 4 vCPUs (AMD EPYC, Intel Xeon).", "r²SCAN relaxation, 127 runs (167 atoms): 116 to 1,240 s each on 16 vCPUs (AMD EPYC, Intel Xeon).", "HSE06 single point, 4 runs (167 atoms): 439 to 842 s each on 16 vCPUs (AMD EPYC, Intel Xeon)."]}